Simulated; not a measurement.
{"formula": "Sr2YTe3", "space_group": "C2/m", "property": "band gap", "method": {"name": "HSE06, without phonons or spin–orbit coupling, but for the values that name the coupling", "program": "dft", "known_error": "In our tests HSE06 closed several narrow gaps, of up to 0.3 eV, and an optical one of 0.75 eV. A zero can also be false where the real crystal has a lower symmetry."}, "notes": ["The calculation keeps the crystal's symmetry, so it could miss a gap that needs orbitals or charges to order, or atoms to pair."], "values": {"band_gap_eV": 0.0, "band_gap_with_spin_orbit_eV": 0.0}, "structure": {"cell": {"a": 7.884, "b": 13.645, "c": 7.949, "beta": 109.32}, "sites": [["Sr", "2a", 0, 0, 0], ["Sr", "2d", 0, 0.5, 0.5], ["Sr", "4g", 0, 0.3376, 0], ["Y", "4h", 0, 0.167, 0.5], ["Te", "4i", 0.2337, 0, 0.7343], ["Te", "8j", 0.2483, 0.1723, 0.2625]], "relaxed_in": "r²SCAN+rVV10", "starting_structure": "a calculated one from the Alexandria database"}, "ground_state": {"method": "r²SCAN+rVV10", "program": "dft", "energy_above_hull_meV_per_atom": 42, "band_gap_eV": 0.0, "band_gap_with_spin_orbit_eV": 0.0, "magnetic_order": "none"}, "notes_on_the_results": {"notes": ["When HSE06 is made self-consistent with spin–orbit coupling, there is still no gap."]}, "run_times": {"this_property": ["HSE06 single point with band energies (12 atoms, 36 k-points, bands at 9 k-points): 32 s on 16 vCPUs (AMD EPYC).", "r²SCAN+SOC single point with band energies (12 atoms, 84 k-points, with a search for the band edges over many further k-points): 66 s on 16 vCPUs (AMD EPYC).", "HSE06+SOC single point with band energies (12 atoms, 36 k-points, bands at 4 k-points): 2.0 min on 32 vCPUs (AMD EPYC).", "r²SCAN single point (12 atoms, 3×3×3 k-mesh): 9 s on 4 vCPUs (AMD EPYC).", "r²SCAN single point (12 atoms, 240 k-points): 18 s on 16 vCPUs (AMD EPYC).", "r²SCAN single point with band energies (12 atoms, 5×5×5 k-mesh, bands at 193 k-points): 22 s on 16 vCPUs (AMD EPYC).", "Together these used 1.7 vCPU-hours."]}}